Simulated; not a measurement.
{"fragment": "CF3C(O)2CHCO", "formula": "C4HO3F3", "face": "Cu(111)", "about": "Part of a network of reactions for the thermal atomic layer deposition of Cu on itself. The slab was cut from the crystal at rev-vdW-DF2's lattice (a = 3.608 Å), and is 6.2 Å thick, with its lowest 50% of atoms held. In rev-vdW-DF2's tests of this slab with Cl, CO and an adatom, a finer k-mesh than the energies' moved an energy of adsorption by up to 0.02 eV (1.4%), a wider cell (where the site was the same) by 0.03 eV (2.2%), and more held layers by 0.04 eV (3.0%), where the percentages are of those energies' mean size.", "method": "Plane-wave PAW DFT. rev-vdW-DF2 made the structures and vibrations, from starts that learned potentials proposed, and r²SCAN+rVV10, optB88-vdW and RPBE are single points on those structures. optB88-vdW is close kin to rev-vdW-DF2, so their agreement shows little, and RPBE has no dispersion, so it binds large fragments too weakly. A star marks what is adsorbed. Each fragment is alone in its cell on a clean face, where a film that grows is crowded and rough. Energies are electronic, with no zero-point energy unless they say so. The slab is Cu100, with its lowest 50 atoms held, in a cell of 1.41 nm² by 25 Å, with a dipole correction. Its k-mesh is 2×2 shifted for structures and 3×3 shifted for energies, which are extrapolated from a Gaussian smearing of 0.2 eV. Each energy had a search for lower electronic states. rev-vdW-DF2's also tested for a magnet, and the other methods have spin only where it found one. Free molecules and solids were relaxed in rev-vdW-DF2 too, in cells and meshes of their own, and each method has one cutoff for them and the slab. Atoms count as bonded within 1.22 times the sum of their covalent radii plus 0.1 Å, and hollows of different stacking aren't told apart. Wavenumbers are with the slab held still, so by the reduced mass the stretch of a bond to one of its atoms is too low, by up to about half where that atom is much the lighter.", "search": "The learned potential PET-MAD relaxed 112 starts, which were made by docking it at random sites. It then tried 96 changes to the lowest. Another learned potential relaxed 144 more starts. DFT relaxed 4 of the proposed structures.", "known_errors": ["Against 9 binding energies of H, O and small molecules on Ru, Rh and Ir, derived from measurements, the mean absolute error was 0.33 eV (29% of the mean size) in rev-vdW-DF2, 0.49 (43%) in r²SCAN+rVV10, 0.33 (29%) in optB88-vdW and 0.29 (25%) in RPBE. In rev-vdW-DF2, all of them were too strong. RPBE's error is mostly that of NH₃ and two alkanes, which it binds too weakly or not at all. In rev-vdW-DF2, 7 differences between them of over 0.2 eV (0.61 on average) were 25% off, and 100% had the right sign. So rev-vdW-DF2 missed our pass mark (0.2 eV and 25%, with differences under 50% off and 85% right in sign). Trends between faces are barely tested. No measured case had a halogen, a precursor or a large ligand, or was on Mo or a compound.", "A random 75 early fragments were searched again, about three times as hard and from another seed. In rev-vdW-DF2 that found a state over 0.1 eV lower (3% of a mean formation energy) in 6 of them, by at most 0.8 eV. The larger ones among them had had about 50 to 65 starts on PET-MAD, where later ones have 112."], "first_starts_that_became_something_else_on_PET-MAD": {"CF3C(O)O* + CHCO*": 3, "CF3C(O)CHCO* + O*": 2, "CF3C(O)OCHCO*": 2, "cyclo[C(CF3)(O)CH(CO)O]*": 1, "others": 1}, "formation_energy_eV": {"reaction": "3 H2O(g) + 4 CH4(g) + 3 HF(g) → CF3C(O)2CHCO* + 12 H2(g)", "rev-vdW-DF2": 8.28, "r²SCAN+rVV10": 8.54, "optB88-vdW": 7.89, "RPBE": 10.73, "range": "2.84 eV, 32% of their mean size (0.65 eV without RPBE)", "signs": "agree"}, "in_rev-vdW-DF2": {"bonded": "O to 2 Cu (×2)", "bonds_to_the_slab_Å": {"O6–Cu(s)": [1.99, 2.07], "O7–Cu(s)": [1.99, 2.05]}, "own_bonds_Å": {"O1–C2": 1.17, "C2–C3": 1.32, "C3–C5": 1.52, "C5–O6": 1.4, "C5–O7": 1.4, "C5–C8": 1.56, "C8–F9": 1.35, "C8–F10": 1.36, "C8–F11": 1.35}, "bader_charge_e": -1.21, "bader_charges_e": {"O1": -1.08, "C2": 0.85, "C3": 0.11, "C5": 1.08, "O6": -1.06, "O7": -1.06, "C8": 1.75, "F9": -0.63, "F10": -0.64, "F11": -0.63}, "work_function_eV": {"clean": 5.04, "with_it": 5.29}, "d_band_centre_of_the_bonded_atoms_when_clean_eV": -2.45, "largest_move_of_a_slab_atom_Å": 0.16, "wavenumbers_cm-1": "36 45 49 54 65 93 130 184 209 243 298 344 377 427 459 493 508 523 542 573 661 706 788 924 962 1045 1078 1091 1113 1197 1321 2123 3118", "poses_and_their_eV_above_it_on_the_structures_mesh": [["O to 2 Cu (×2)", 0.0], ["O to 2 Cu (×2)", 0.02], ["C to 1 Cu; O to 1 Cu; O to 2 Cu", 0.09]], "structure_Å": "O1 0.00 0.00 3.20; C2 -0.92 -0.71 3.13; C3 -1.96 -1.51 3.00; H4 -2.91 -1.26 3.48; C5 -1.79 -2.87 2.33; O6 -0.60 -2.87 1.58; O7 -2.92 -3.17 1.57; C8 -1.66 -3.98 3.43; F9 -0.57 -3.79 4.20; F10 -1.56 -5.22 2.88; F11 -2.75 -3.98 4.23; Cu(s) 0.11 -4.17 0.13; Cu(s) -1.03 -1.83 -0.06; Cu(s) -2.47 -4.28 -0.02; Cu(s) -3.67 -1.94 0.11"}, "run_times": ["a search for a fragment's poses with the learned potential PET-MAD (111 atoms): 1,390 s on 16 vCPUs (AMD EPYC).", "relaxations with a learned potential, and not DFT (111 atoms): 46 s on one shared H100.", "rev-vdW-DF2 relaxation of a slab, 5 runs (100 to 111 atoms): 52 to 309 s each on 16 vCPUs (AMD EPYC).", "rev-vdW-DF2 single point on a slab, with a search for lower electronic states, 3 runs (100 to 111 atoms): 39 to 812 s each on 16 vCPUs (AMD EPYC, Intel Xeon).", "r²SCAN+rVV10 single point on a slab, with a search for lower electronic states, 2 runs (100 to 111 atoms): 264 to 422 s each on 16 vCPUs (AMD EPYC, Intel Xeon).", "optB88-vdW single point on a slab, with a search for lower electronic states, 2 runs (100 to 111 atoms): 194 to 202 s each on 16 vCPUs (Intel Xeon).", "RPBE single point on a slab, with a search for lower electronic states, 2 runs (100 to 111 atoms): 118 to 185 s each on 16 vCPUs (AMD EPYC, Intel Xeon).", "rev-vdW-DF2 force constants of an adsorbate by finite differences in the DFT code, 2 runs (111 atoms): 1,090 to 2,913 s each on 16 vCPUs (AMD EPYC)."]}